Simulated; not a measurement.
{"formula": "Bi6MgO8(SO4)2", "space_group": "C2", "property": "refractive index and optical absorption", "method": {"name": "r²SCAN with spin–orbit coupling, by independent particles, with the shift that would give HSE06's gap without the coupling, and without excitons, local fields or phonons", "program": "dft", "known_error": "In our tests it missed 15 measured gaps of compounds of Tl, Pb or Bi by 0.4 eV on average, mostly too low, and eight refractive indices were 4% too high."}, "notes": ["Each transition is smeared by 0.1 eV, which limits how well an onset is placed.", "Local fields, which are strong in a molecule or a molecular ion, would lower the index most along its bonds, and can halve the birefringence.", "The remaining notes are on the crystal's structure and ground state.", "With spin–orbit coupling a gap in r²SCAN is usually too narrow, so it needn't be nearer the real one than the gap without."], "values": {"refractive_index_at_long_wavelengths": 2.08, "electronic_permittivity": 4.31, "refractive_index_at_589_nm": 2.14, "refractive_index_at_589_nm_by_polarisation": {"at 6° from a": 2.06, "along b": 2.15, "nearly perpendicular to the ab plane": 2.21}, "birefringence_at_long_wavelengths": 0.133, "birefringence_at_589_nm": 0.153, "abbe_number": 23, "onset_of_direct_absorption_at_1_per_μm_eV": 4.03, "onset_above_band_gap_eV": 0.05, "onset_of_direct_absorption_at_10_per_μm_eV": 4.6, "direct_absorption_at_589_nm_per_μm": 0, "efficiency_of_an_ideal_solar_cell_0.5_μm_thick_by_direct_absorption_percent": 0.0}, "structure": {"cell": {"a": 15.561, "b": 5.543, "c": 11.347, "beta": 131.86}, "sites": [["Bi", "4c", 0.0221, 0, 0.6946], ["Bi", "4c", 0.1535, 0.5054, 0.6458], ["Bi", "4c", 0.1607, 0.5785, 0.9906], ["Mg", "2a", 0, 0.9903, 0], ["S", "4c", 0.142, 0.4675, 0.2733], ["O", "2b", 0, 0.2777, 0.5], ["O", "2b", 0, 0.756, 0.5], ["O", "4c", 0.0695, 0.4964, 0.3143], ["O", "4c", 0.0929, 0.931, 0.9435], ["O", "4c", 0.1062, 0.244, 0.1775], ["O", "4c", 0.1194, 0.6778, 0.1726], ["O", "4c", 0.1621, 0.7285, 0.8111], ["O", "4c", 0.1729, 0.2338, 0.8141], ["O", "4c", 0.2348, 0.9549, 0.5868]], "relaxed_in": "r²SCAN", "starting_structure": "a guess, made by putting other elements into another crystal's structure, and relaxing or resizing it with learned potentials"}, "ground_state": {"method": "r²SCAN", "program": "dft", "energy_above_hull_meV_per_atom": 0, "magnetic_order": "none"}, "notes_on_the_results": {"notes": ["Every transition is moved up by 0.71 eV, which without the coupling would make the least direct gap 4.32 eV, as in HSE06. The coupling narrows r²SCAN's least direct gap by 0.33 eV, to 3.28 eV, which the shift makes 3.99 eV. It narrows r²SCAN's band gap by 0.33 eV, and the same change turns the 4.30 eV in HSE06 into 3.97 eV.", "Some polarisation reaches 1 per μm at 3.99 eV, and at 4.24 eV all of them do, a spread of 0.25 eV.", "Up to 11 eV, the mean ε₂, smoothed, has peaks of 5.4 at 5.7 eV and 5.3 at 8.9 eV.", "Without the coupling, by the same functional and shift, absorption would reach 1 per μm at 4.40 eV, which is 0.10 eV above its band gap of 4.30 eV; the spread between polarisations would be 0.58 eV; the index at 589 nm would be 2.09; the Abbe number would be 28.6; a film's efficiency would be 0.0%.", "The remaining notes are on the crystal's structure and ground state.", "Without spin–orbit coupling, a wide gap in r²SCAN of an oxide of Bi is typically within about 10% of the measured edge of absorption."]}, "run_times": {"this_property": ["r²SCAN single point (25 atoms, 24 k-points): 19 s on 4 vCPUs (Intel Xeon).", "HSE06 single point with band energies (25 atoms, 24 k-points, bands at 1 k-point): 2.9 min on 16 vCPUs (AMD EPYC).", "r²SCAN+SOC single point with band energies (25 atoms, 24 k-points, with a search for the band edges): 24 min on 16 vCPUs (AMD EPYC).", "r²SCAN+SOC single point with independent-particle optics (25 atoms, 24 k-points, 192-point k-mesh for the optics, 154 empty bands): 28 min on 16 vCPUs (AMD EPYC).", "r²SCAN single point with independent-particle optics (25 atoms, 24 k-points, 192-point k-mesh for the optics, 77 empty bands): 2.4 min on 16 vCPUs (AMD EPYC).", "r²SCAN single point with independent-particle optics (25 atoms, 45 k-points, 77 empty bands): 21 min on 4 vCPUs (Intel Xeon).", "Together these used 17 vCPU-hours."]}}